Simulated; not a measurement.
{"formula": "BaSrAg2Se2F2", "space_group": "P4mm", "property": "surface energy and band edges", "of": {"face": "(0 0 1)", "terminations": ["half a plane of Ag, with Se at 1.79 Å and Ba at 3.31 Å beneath it as cut", "half a plane of Ag, with Se at 1.77 Å and Sr at 3.22 Å beneath it as cut"]}, "method": {"name": "r²SCAN on a slab", "program": "dft"}, "notes": ["The cut leaves half of one plane on each side, and a face that ends in a whole plane can have very different values.", "The slab's two sides differ, so its energy and stress are their means, and any pair of numbers is in the order of the terminations.", "The slab is bare and stoichiometric. A learned potential (PET-OMat) chose its cut.", "The remaining notes are on the crystal's structure and ground state.", "r²SCAN puts Cu's and Ag's filled d levels too high, so such a compound's gap is typically 0.6 to 1.1 eV too narrow, and can close."], "caution": "Some of these results are doubtful; see the notes after them.", "values": {"mean_surface_energy_J_per_m2": null, "ionisation_energy_eV": null, "electron_affinity_eV": null}, "structure": {"cell": {"a": 4.256, "c": 9.424}, "sites": [["Ag", "2c", 0.5, 0, 0], ["Ba", "1a", 0, 0, 0.3513], ["Sr", "1b", 0.5, 0.5, 0.6582], ["Se", "1a", 0, 0, 0.8124], ["Se", "1b", 0.5, 0.5, 0.1905], ["F", "2c", 0.5, 0, 0.5182]], "relaxed_in": "r²SCAN", "starting_structure": "a calculated one from the Open Quantum Materials Database", "slab": {"atoms": 48, "thickness_A": 28.3, "surface_cell": {"a": 6.02, "b": 6.02, "gamma": 90.0}}}, "ground_state": {"method": "r²SCAN", "program": "dft", "energy_above_hull_meV_per_atom": 7, "magnetic_order": "none"}, "notes_on_the_results": {"notes": ["Those differ slightly, which adds to the error of any difference between the runs, and can by itself fail a check.", "As cut, the slab has an electric field inside, from a polar cut or from charge that passes between its sides, and it wasn't relaxed. Another termination of this face needn't have one. Such a field tilts a slab's levels, and makes its energy depend on its thickness. So its figures are unreliable, and none is given as a value.", "The cut breaks 22.1 Ag–Se (2.77 to 2.78 Å) bonds per nm², besides 11.0 Ag–Ag (3.01 Å) contacts, for the two new faces together."], "on_the_method": {"known_error": "None applies, since it gives no value."}}, "run_times": {"this_property": ["The learned potential PET-OMat, first guess at the structure, which DFT may not use (8 atoms): 10 s on 4 vCPUs (AMD EPYC).", "The learned potential PET-OMat, screening and relaxations of candidate slabs, 5 runs (at most 128 atoms): from 26 s (1 face) to 5.6 min (12 faces) on 16 vCPUs (AMD EPYC), summing to 9.8 min.", "r²SCAN single point, 9 runs: from 21 s (16 atoms, 567 k-points) to 2.2 min (48 atoms, 81 k-points, cell with vacuum) on 16 vCPUs (AMD EPYC), summing to 7.0 min.", "r²SCAN single point, 7 runs: from 12 s (8 atoms, 70 k-points) to 50 s (24 atoms, 15 k-points, cell with vacuum) on 4 vCPUs (AMD EPYC), summing to 2.6 min.", "r²SCAN relaxation in a fixed cell, 2 runs (8 k-points, cell with vacuum): 22 s (24 atoms, 6 steps) and 42 s (40 atoms, 7 steps) on 16 vCPUs (AMD EPYC).", "r²SCAN single point with band energies (40 atoms, 15 k-points, bands at 21 k-points, cell with vacuum): 58 s on 16 vCPUs (AMD EPYC).", "r²SCAN single point with band energies, 2 runs (8 atoms, bands at 1 k-point): 10 s (64 k-points) and 10 s (75 k-points) on 4 vCPUs (AMD EPYC).", "HSE06 single point (8 atoms, 64 k-points): 14 s on 16 vCPUs (AMD EPYC).", "HSE06 single point (24 atoms, 6 k-points, cell with vacuum): 59 s on 16 vCPUs (AMD EPYC).", "r²SCAN single point, 4 runs (cell with vacuum): from 79 s (32 atoms, 81 k-points) to 3.9 min (48 atoms, 81 k-points) on 16 vCPUs (AMD EPYC), summing to 10 min.", "r²SCAN relaxation in a fixed cell, 3 runs (cell with vacuum): from 1.7 min (32 atoms, 9 k-points, 4 steps) to 12 min (48 atoms, 36 k-points, 4 steps) on 16 vCPUs (AMD EPYC), summing to 16 min.", "r²SCAN single point with band energies (48 atoms, 81 k-points, bands at 10 k-points, cell with vacuum): 5.1 min on 16 vCPUs (AMD EPYC).", "Together these used 14 vCPU-hours.", "These runs were for 7 cuts of its faces together."]}}